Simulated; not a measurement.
{"formula": "ZrTeSeS", "space_group": "P2_1/m", "property": "Bader charges", "method": {"name": "r²SCAN+rVV10, with Bader's analysis of the density", "program": "our DFT code", "known_error": "In our tests on over 100 crystals, our DFT code's and VASP's mean charges of an element differed by 0.01 e in the median, and by about 0.3 e at most, in perchlorates, where our DFT code's match a calculation with all the electrons."}, "notes": ["A Bader charge is not an oxidation state: in a salt it's usually smaller, and in an alloy it also counts how the atoms share the space.", "Our own script averages the atoms' charges, and gives any maximum of the density on a bond between two like atoms of a non-metal or metalloid to those atoms.", "Electrons between the atoms, as in an electride, count as an atom's unless the density has a maximum there.", "The values leave out spin–orbit coupling."], "caution": "The crystal's structure or ground state is in some doubt; see the notes after the results.", "structure": {"cell": {"a": 5.348, "b": 3.793, "c": 10.307, "beta": 110.14}, "sites": [["Zr", "2e", 0.1514, 0.25, 0.3605], ["Te", "2e", 0.2103, 0.25, 0.8473], ["Se", "2e", 0.7045, 0.25, 0.7935], ["S", "2e", 0.725, 0.25, 0.455]], "relaxed_in": "r²SCAN+rVV10", "starting_structure": "a calculated one from the Open Quantum Materials Database"}, "values": {"mean_charges_e": {"Zr": 2.0, "Te": -0.15, "Se": -0.69, "S": -1.15}, "mean_basin_volumes_Å3": {"Zr": 13.2, "Te": 33.7, "Se": 27.4, "S": 23.8}}, "ground_state": {"method": "r²SCAN+rVV10", "program": "our DFT code", "energy_above_hull_meV_per_atom": 53, "magnetic_order": "none"}, "notes_on_the_results": {"notes": ["The remaining notes are on the crystal's structure and ground state.", "The crystal's relaxation moved far from the starting structure.", "The ground state's bands, in r²SCAN+rVV10, touch or overlap only slightly, and that functional can close a real gap."]}, "run_times": {"this_property": ["Our DFT code, r²SCAN+rVV10 single point with Bader charges (8 atoms, 448 k-points): 15 s on 16 vCPUs (AMD EPYC)."]}}